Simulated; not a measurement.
{"formula": "CuInTe2", "space_group": "Pmn2_1", "property": "plasma frequency and Fermi velocity", "method": {"name": "r²SCAN+rVV10", "program": "The DFT code and BoltzTraP2 26.3.1", "known_error": "In our tests on 28 metals, its plasma frequencies missed the measured ones by 13% in the median and were mostly too high, most of all in the magnets Fe and FeSn, at 1.7 and 2.6 times the measured."}, "notes": ["The remaining notes are on the crystal's structure and ground state.", "r²SCAN+rVV10 puts Cu's and Ag's filled d levels too high, so such a compound's gap is typically 0.6 to 1.1 eV too narrow, and can close."], "caution": "Some of these results are doubtful; see the notes after them.", "values": {"plasma_frequency_eV": null, "rms_fermi_velocity_1e5_m_per_s": null, "resistivity_times_mean_free_path_1e-16_ohm_m2": null}, "structure": {"cell": {"a": 4.399, "b": 8.812, "c": 6.174}, "sites": [["Cu", "2a", 0, 0.1095, 0], ["In", "2a", 0, 0.6461, 0.0336], ["Te", "2a", 0, 0.3549, 0.2373], ["Te", "2a", 0, 0.9, 0.2892]], "relaxed_in": "r²SCAN+rVV10", "starting_structure": "a calculated one from the Alexandria database"}, "ground_state": {"method": "r²SCAN+rVV10", "program": "dft", "energy_above_hull_meV_per_atom": 49, "magnetic_order": "none"}, "notes_on_the_results": {"notes": ["BoltzTraP2 interpolated the bands from 7095 irreducible k-points. The sums over the Fermi surface are at 300 K, without spin–orbit coupling. The plasma frequency is Drude's, unscreened. All electrons are taken to have one mean free path λ, which isn't calculated. Correlations that make electrons heavier are left out. The figures below failed a check, so they are only a guide, and aren't given as values.", "The plasma frequency is 0.28 eV along a, 0.25 along c and 0.19 along b, with a root mean square of 0.24. The root-mean-square velocity is 3.62 × 10⁵ m/s. On their own k-mesh, these sums have 0.005 states per eV and atom at the Fermi level.", "The resistivity times λ is 2400 × 10⁻¹⁶ Ω m² along a, 3800 along c and 8200 along b, with a harmonic mean of 3700. A product of over 999 isn't given as a value, since it is only rough, and the k-mesh's noise can make it far too low.", "With under 0.02 states per eV and atom at the Fermi level the sums are unsure, since the k-meshes may miss or misjudge such small pockets of carriers. The valence and conduction bands overlap by next to nothing, if at all, so the number of carriers depends strongly on the temperature.", "A plasma frequency under 0.2 eV may be mostly the k-mesh's noise.", "The remaining notes are on the crystal's structure and ground state.", "The crystal lies 49 meV per atom above another structure of this formula, a measured one (COD 1542207) in space group I-42d."]}, "run_times": {"this_property": ["r²SCAN+rVV10 single point with band energies, 16 runs (8 atoms, 210 k-points): from 17 s (bands at 69 k-points) to 69 s (bands at 1,304 k-points) on 16 vCPUs (AMD EPYC), summing to 11 min.", "BoltzTraP2, band interpolation and Boltzmann transport, 5 runs (8 atoms, 4 bands): from 2 s (69 irreducible k-points) to 33 s (2,608 irreducible k-points) on 4 vCPUs (Intel Xeon), summing to 47 s.", "BoltzTraP2, band interpolation and Boltzmann transport (8 atoms, 4 bands, 7,095 irreducible k-points): 2.6 min on 32 vCPUs (AMD EPYC).", "Together these used 4.4 vCPU-hours."]}}